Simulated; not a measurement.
{"formula": "CsKNa2Li12Si4O16", "space_group": "I4/m", "property": "Seebeck coefficient against doping and temperature", "of": {"carriers": "electrons"}, "method": {"name": "Boltzmann equation at a constant relaxation time, on r²SCAN's bands with spin–orbit coupling", "program": "The DFT code and BoltzTraP2 26.3.1", "known_error": "In our only tests with gaps over 1 eV in r²SCAN, on three oxides and TiCoSb, whose gaps reach 2.2 eV, it fell short of all 14 measured coefficients, typically by a third."}, "notes": ["BoltzTraP2 interpolated the bands from 67 k-points that symmetry leaves distinct, and misses further points near the edges by about 2 meV.", "Each mass is that of one parabolic band with as many electrons and the same conductivity or Seebeck coefficient.", "The values without an axis are for grains of all orientations side by side.", "While one sign of carrier conducts, the coefficient depends on how the relaxation time changes with energy, and not on its length. The second set of values has scattering in proportion to the density of states, which in doped crystals missed measurements by more, nearly always falling short, and sometimes had the wrong sign.", "The highest power factor is sought among the dopings of 10¹⁷ to 10²¹ per cm³ that give the coefficient the carriers' own sign, and leave the Fermi level within 0.5 eV of the gap.", "Doping only moves the Fermi level in the static crystal's bands, which is crude at 10²¹ per cm³. Phonon drag and polarons are left out, and whether the crystal can be so doped or so heated isn't calculated.", "The remaining notes are on the crystal's structure and ground state.", "The gap in r²SCAN is typically 20 to 30% too narrow, by our tests."], "caution": "Some of these results are doubtful; see the notes after them.", "values": {"net_doping_per_cm3": [1e+18, 1e+19, 1e+20, 1e+21], "seebeck_coefficient_microvolt_per_K": {"300 K": [-415, -223, -74, null], "600 K": [-505, -309, -132, null], "900 K": [-559, -362, -176, null]}, "seebeck_coefficient_with_scattering_by_density_of_states_microvolt_per_K": {"300 K": [-365, -179, -48, null], "600 K": [-456, -262, -94, null], "900 K": [-508, -312, -131, null]}, "seebeck_coefficient_by_axis_microvolt_per_K": {"a": {"300 K": [-415, -223, -74, null], "600 K": [-505, -309, -132, null], "900 K": [-558, -361, -176, null]}, "c": {"300 K": [-415, -223, -74, null], "600 K": [-505, -309, -133, null], "900 K": [-559, -362, -177, null]}}, "conductivity_over_relaxation_time_1e18_per_ohm_m_s": {"300 K": [0.051, 0.51, 4.9, null], "600 K": [0.05, 0.49, 4.8, null], "900 K": [0.048, 0.48, 4.7, null]}, "conductivity_over_relaxation_time_by_axis_1e18_per_ohm_m_s": {"a": {"300 K": [0.053, 0.53, 5.1, null], "600 K": [0.051, 0.51, 5.0, null], "900 K": [0.05, 0.5, 4.8, null]}, "c": {"300 K": [0.047, 0.47, 4.5, null], "600 K": [0.046, 0.46, 4.5, null], "900 K": [0.045, 0.45, 4.4, null]}}, "fermi_level_above_the_conduction_band_bottom_eV": {"300 K": [-0.06, 0.01, 0.14, null], "600 K": [-0.17, -0.05, 0.12, null], "900 K": [-0.31, -0.13, 0.09, null]}, "conductivity_mass_in_electron_masses": {"300 K": [0.55, 0.55, 0.58, null], "600 K": [0.57, 0.57, 0.59, null], "900 K": [0.59, 0.59, 0.6, null]}, "seebeck_mass_in_electron_masses": {"300 K": [0.54, 0.54, 0.55, null], "600 K": [0.55, 0.55, 0.55, null], "900 K": [0.55, 0.55, 0.56, null]}, "highest_power_factor_over_relaxation_time_1e10_W_per_m_K2_s": {"300 K": 3.1, "600 K": 8.4, "900 K": 15}, "doping_at_that_power_factor_per_cm3": {"300 K": 4e+19, "600 K": 1e+20, "900 K": 2e+20}, "seebeck_coefficient_at_that_power_factor_microvolt_per_K": {"300 K": -131, "600 K": -135, "900 K": -134}, "gap_of_these_bands_eV": 5.73}, "structure": {"cell": {"a": 10.995, "c": 6.363}, "sites": [["Cs", "2a", 0, 0, 0], ["K", "2b", 0, 0, 0.5], ["Na", "4d", 0, 0.5, 0.25], ["Li", "8h", 0.0747, 0.289, 0], ["Li", "16i", 0.1135, 0.7572, 0.2585], ["Si", "8h", 0.2142, 0.5789, 0], ["O", "8h", 0.0979, 0.6716, 0], ["O", "8h", 0.1626, 0.4383, 0], ["O", "16i", 0.0956, 0.2058, 0.2846]], "relaxed_in": "r²SCAN", "starting_structure": "a calculated one from the Materials Project"}, "ground_state": {"method": "r²SCAN", "program": "dft", "energy_above_hull_meV_per_atom": 0, "magnetic_order": "none"}, "notes_on_the_results": {"notes": ["The bands have a gap of 5.73 eV, against a gap of 5.73 eV without spin–orbit coupling.", "Within 0.3 eV of their bottom, the conduction bands have minima at Γ (one valley).", "A null Seebeck coefficient at one doping is where the Fermi level would lie over 0.5 eV beyond the gap, which wasn't calculated."]}, "run_times": {"this_property": ["r²SCAN+SOC single point with band energies, 3 runs (36 atoms, 32 k-points): from 21 s (bands at 18 k-points) to 48 s (bands at 54 k-points) on 16 vCPUs (AMD EPYC), summing to 93 s.", "BoltzTraP2, band interpolation and Boltzmann transport (36 atoms, 20 bands, 67 irreducible k-points): 5 s on 4 vCPUs (AMD EPYC).", "BoltzTraP2, band interpolation and search for valleys (36 atoms, 20 bands, 67 irreducible k-points): 3 s on 4 vCPUs (AMD EPYC).", "Together these used 25 vCPU-minutes."]}}